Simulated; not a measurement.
{"formula": "Cs2NaCrI6", "space_group": "P-3m1", "property": "effective masses", "method": {"name": "r²SCAN+U+rVV10 without spin–orbit coupling or phonons, as the bare bands' conductivity masses, averaged over each edge's carriers at 300 K", "program": "The DFT code and BoltzTraP2 26.3.1", "known_error": "We have no test on magnets, whose masses depend strongly on the functional and the U."}, "notes": ["A carrier's mass is the harmonic mean over directions.", "The distance to the next band is the least at one k-point, among the states within 0.1 eV of the edge.", "The masses are averaged over magnetic domains.", "Spin–orbit coupling on its heavy atoms can change the masses markedly.", "The moments are held in their order, which a real crystal may have lost at 300 K. Another order, even of nearly the same energy, can halve or double a heavy mass.", "Values are capped at 50 mₑ. A heavier mass is only rough, and the interpolation's noise can make it far too light.", "These masses can depend strongly on the U, and with the same U two codes differed by a quarter in one of our tests. Real carriers in such a crystal may hop as small polarons, which are left out.", "The remaining notes are on the crystal's structure and ground state.", "In our tests on five chlorides and bromides, the gap in r²SCAN with a U was up to 1.5 eV too narrow.", "r²SCAN+U+rVV10 can choose the wrong magnetic order, or give one to a crystal that really has none."], "values": {"electron_mass_mₑ": 2.2, "electron_masses_by_direction_mₑ": {"in the ab plane": 1.4, "along c": "over 50"}, "electron_density_of_states_mass_mₑ": 4.7, "effective_density_of_conduction_states_at_300_K_per_cm3": 2.6e+20, "distance_to_the_next_conduction_band_of_its_spin_eV": 0.14, "hole_mass_mₑ": 1.1, "hole_masses_by_direction_mₑ": {"in the ab plane": 0.87, "along c": 2.7}, "hole_density_of_states_mass_mₑ": 1.2, "effective_density_of_valence_states_at_300_K_per_cm3": 3.1e+19, "distance_to_the_next_valence_band_of_its_spin_eV": 0.1}, "structure": {"cell": {"a": 8.075, "c": 7.194}, "sites": [["Cs", "2d", "1/3", "2/3", 0.2658], ["Na", "1a", 0, 0, 0], ["Cr", "1b", 0, 0, 0.5], ["I", "6i", 0.1642, 0.8358, 0.7183]], "relaxed_in": "r²SCAN+U+rVV10 (U = 1 eV on Cr)", "starting_structure": "a calculated one, made by putting other elements into a structure from the Materials Project or the Crystallography Open Database and relaxing it with the learned potential PET-OMat"}, "ground_state": {"method": "r²SCAN+U+rVV10", "program": "dft", "energy_above_hull_meV_per_atom": 16, "magnetic_order": "antiferromagnetic"}, "notes_on_the_results": {"notes": ["Electrons: 1.45 mₑ in the ab plane and 270 along c, with a harmonic mean of 2.18. Their density-of-states mass, with all bands and valleys, is 4.72 mₑ. At the edge's own wavevector, the next band of its spin lies 0.26 eV higher. Among the states within 0.1 eV of the edge, that vertical distance falls to about 0.14 eV.", "The magnetic cell is twice as large as the crystal's primitive cell. That folds the bands, so the next band can be the same one, brought from another wavevector."]}, "run_times": {"this_property": ["r²SCAN+U+rVV10 single point with band energies, 5 runs (20 atoms, 72 k-points, spin-polarised): from 49 s (bands at 21 k-points) to 3.9 min (bands at 320 k-points) on 16 vCPUs (Intel Xeon), summing to 14 min.", "BoltzTraP2, band interpolation and Boltzmann transport (20 atoms, 20 bands, 398 irreducible k-points): 5 s on 4 vCPUs (Intel Xeon).", "Together these used 3.8 vCPU-hours."]}}